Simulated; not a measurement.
{"title": "H* + H* → H₂(g), at the two atoms of one dimer (Si–H and Si–H) on Si(001)-2×1, with one Ga atom just under the site", "sort": "recombinative desorption", "process": "epitaxy on Si from the vapour, or its doping, pretreatment or contamination", "equation": "H* + H* → H₂(g)", "surface": "Si(001)-2×1, with one Ga atom just under the site: rows of dimers, eight to a cell. It is clean but for the reacting site. The site is the two atoms of one dimer (Si and Si), which each bear H. In the equation, * marks a group on the surface.", "series": [{"series": "recombinative desorption, as a guest atom changes (reaction: H* + H* → H₂(g); crystal: Si; face: (001)-2×1; cover of the other sites: none; at the two atoms of one dimer (Si–H and Si–H))", "what_changes": "a guest atom", "here": "with one Ga atom just under the site"}, {"series": "recombinative desorption, as the reaction changes (crystal: Si; face: (001)-2×1; cover of the other sites: none; site: the two atoms of one dimer; a guest atom: with one Ga atom just under the site)", "what_changes": "the reaction", "here": "H* + H* → H₂(g), at the two atoms of one dimer (Si–H and Si–H)"}, {"series": "recombinative desorption, as the cover of the other sites changes (reaction: H* + H* → H₂(g); crystal: Si; face: (001)-2×1; a guest atom: with one Ga atom just under the site; at the two atoms of one dimer (Si–H and Si–H))", "what_changes": "the cover of the other sites", "here": "none"}, {"series": "recombinative desorption, as the site changes (reaction: H* + H* → H₂(g); crystal: Si; face: (001)-2×1; cover of the other sites: none; a guest atom: with one Ga atom just under the site)", "what_changes": "the site", "here": "at the two atoms of one dimer (Si–H and Si–H)"}], "method": {"slab": "The slab has 7 atomic layers, and was built at the bulk's r²SCAN+rVV10 lattice constants. Its lowest two layers are held, as is the underside's ending of H. The top's reconstruction and cover were chosen, and weren't tested against others. For this record DFT relaxed all but the 64 held atoms of the slab's 146 (GaSi₁₁₁H₃₄), in a periodic cell of 15.37 by 15.37 Å at 90° (2.36 nm²) that is 22.5 Å high.", "dft": "Plane-wave PAW DFT in our DFT code, with a cutoff of 510 eV (around which the plane waves fade out), the single k-point (0.25, 0.25), Gaussian smearing of 0.02 eV and a dipole correction. Each gas is one molecule in a box, at the same cutoff. Structures were converged on r²SCAN+rVV10's own forces, to 0.03 eV/Å unless a doubt says otherwise, by our optimiser, in which a learned potential only chooses the next point. Each energy is then a single point with a search for lower electronic states, magnetic ones included. The values in HSE06-D3(BJ), rev-vdW-DF2 and RPBE are such single points on r²SCAN+rVV10's structures, and not those methods' own minima or saddles. RPBE has no dispersion term, so can put a state that dispersion binds, as it does a large adsorbed molecule, far too high.", "search": "Paths were searched with the potential PET-MAD (PET-MAD-S 1.6, learned from r²SCAN without spin), with D3(BJ) added. From 3 choices of reacting atoms it relaxed 95 poses with the bonds half made, tried to climb from 3 of them to saddles, and drove the bonds from 10 other starts, and found 13 paths, repeats included. 2 of the lowest paths were then tried in DFT. The record gives one that runs downhill from the gas if there is one, and otherwise the lowest, preferring those without side reactions. Each saddle has a negative curvature in DFT, and was followed down on both sides. A lower path, or another reaction altogether, may exist.", "zero_point_terms": "They are harmonic, from the vibrations of 8 atoms at and around the reacting bonds, with all the others held. Each is for r²SCAN+rVV10's own states, and needn't suit a method whose value is between others.", "warnings": "The optimiser's points go through the program's interface for dynamics, which can warn of a trajectory's energy whenever the search jumps to an unrelated structure. A real change of electronic state at a given structure shows against its single point, and is then listed as a doubt."}, "known_errors": ["This sort of step missed our check against measurements. Against 6 measured barriers to the desorption of H₂ from Si, Ge and diamond, and of HCl and HBr from Ge, with zero-point terms added and the lowest of our mechanisms for each, r²SCAN+rVV10 was off by 0.33 eV on average (15% of their mean size), and too high in 4. On the same structures the error was 0.34 eV (15%) in HSE06-D3(BJ), 0.43 eV (19%) in rev-vdW-DF2, 0.49 eV (21%) in RPBE. Of 8 differences over 0.3 eV between those cases, r²SCAN+rVV10 had the right sign in 8, and was off by 0.63 eV (39%) on average. Most of the references rest on desorption peaks with an assumed prefactor, and are uncertain by about 15%. The largest misses, on diamond, are each for one mechanism. ", "In 94 random steps of this kind, a second search with two to four times the tries found a path more than 0.1 eV lower, or one with no barrier, in 6, where barriers averaged 1.0 eV. Six slower ones hadn't ended, and neither search can find a mechanism that wasn't among its routes.", "On our structures, mostly of non-metals, VASP's single points repeated 133 of r²SCAN+rVV10's barriers to 0.008 eV on average (1% of their mean size), and 159 reaction energies to 0.012 eV (1%). A finer k-mesh moved such values by under 0.01 eV on average (under 1%), and by 0.17 eV at most.", "Energies are electronic ones, extrapolated to no smearing, with no zero-point, thermal or entropy terms and no spin–orbit coupling. They hold for this slab and coverage, and the slab's size wasn't varied for this case."], "reacting_bonds": {"site_and_mechanism": "the two groups join and leave", "bonds_to_form": ["H145–H146"], "bonds_to_break": ["Si11–H145", "Si12–H146"], "pairs_that_the_search_drew_together": ["Si12–H145"]}, "outcome": "One saddle was found on the path.", "values": [{"quantity": "barrier", "definition": "The energy of the saddle less that of the surface before the step.", "eV": {"r²SCAN+rVV10": 2.53, "HSE06-D3(BJ)": 2.51, "rev-vdW-DF2": 2.36, "RPBE": 2.36}, "agreement": "The slab's 3 methods with dispersion span 0.17 eV, or 7% of r²SCAN+rVV10's value.", "zero_point_term_to_add_eV": {"r²SCAN+rVV10": -0.1}}, {"quantity": "reverse barrier", "definition": "The energy of the saddle less that of the path's end.", "eV": {"r²SCAN+rVV10": 0.53, "HSE06-D3(BJ)": 0.56, "rev-vdW-DF2": 0.65, "RPBE": 0.71}, "agreement": "The slab's 3 methods with dispersion span 0.12 eV, or 23% of r²SCAN+rVV10's value.", "zero_point_term_to_add_eV": {"r²SCAN+rVV10": 0.01}}, {"quantity": "reaction energy", "definition": "The energy of the products apart less that of the surface before the step. It's negative where the step releases energy. The surface after is the lowest of 3 relaxed forms.", "eV": {"r²SCAN+rVV10": 2.05, "HSE06-D3(BJ)": 2.05, "rev-vdW-DF2": 1.78, "RPBE": 1.63}, "agreement": "The slab's 3 methods with dispersion agree on the sign, and span 0.27 eV, or 13% of r²SCAN+rVV10's value. RPBE, without dispersion, has the same sign as r²SCAN+rVV10.", "zero_point_term_to_add_eV": {"r²SCAN+rVV10": -0.16}}, {"quantity": "reaction energy before anything leaves", "definition": "The energy of the path's end less that of the surface before the step.", "eV": {"r²SCAN+rVV10": 2.0, "HSE06-D3(BJ)": 1.95, "rev-vdW-DF2": 1.71, "RPBE": 1.65}, "agreement": "The slab's 3 methods with dispersion agree on the sign, and span 0.29 eV, or 15% of r²SCAN+rVV10's value. RPBE, without dispersion, has the same sign as r²SCAN+rVV10.", "zero_point_term_to_add_eV": {"r²SCAN+rVV10": -0.11}}, {"quantity": "desorption energy of what leaves", "definition": "The energy of the products apart less that of the path's end. It includes the surface's relaxation afterwards, and no barrier to it was searched for.", "eV": {"r²SCAN+rVV10": 0.05, "HSE06-D3(BJ)": 0.09, "rev-vdW-DF2": 0.07, "RPBE": -0.02}, "agreement": "The slab's 3 methods with dispersion agree on the sign, and span 0.04 eV.", "zero_point_term_to_add_eV": {"r²SCAN+rVV10": -0.05}}], "rate_constants": {"about": "log₁₀ of rates in s⁻¹ over one saddle at one site, by harmonic transition-state theory. Each takes its method's energies, and r²SCAN+rVV10's quantum vibrations of the atoms that the zero-point terms cover, with those under 50 cm⁻¹ raised to that. The spread is that of the methods with dispersion. It isn't the whole error, since tunnelling, other paths, anharmonic motion and the other atoms' entropy are left out. None is given where a barrier is too low for the theory, or from a molecule that the method binds by under 3kT. They haven't been checked against measurements, and aren't rates of growth or etching.", "tables": [{"of": "From the surface before the step over the saddle.", "rates": [{"celsius": 400, "log10_per_second": {"r²SCAN+rVV10": -4.9, "HSE06-D3(BJ)": -4.8, "rev-vdW-DF2": -3.7, "RPBE": -3.7}, "spread_in_decades": 1.2}, {"celsius": 600, "log10_per_second": {"r²SCAN+rVV10": -0.7, "HSE06-D3(BJ)": -0.6, "rev-vdW-DF2": 0.3, "RPBE": 0.3}, "spread_in_decades": 1.0}, {"celsius": 800, "log10_per_second": {"r²SCAN+rVV10": 2.0, "HSE06-D3(BJ)": 2.0, "rev-vdW-DF2": 2.7, "RPBE": 2.7}, "spread_in_decades": 0.7}, {"celsius": 1000, "log10_per_second": {"r²SCAN+rVV10": 3.8, "HSE06-D3(BJ)": 3.8, "rev-vdW-DF2": 4.4, "RPBE": 4.5}, "spread_in_decades": 0.6}]}]}, "notes": ["HSE06-D3(BJ)'s values are less sure, since the program warned of the surface before the step, the saddle, the path's end and the surface after the step (dispersion reference change)."], "states": {"about": "All of these are r²SCAN+rVV10's, unless a key names another method. An atom's number is its place in the cell, and a bonded neighbour is any atom within about 1.3 times the sum of the covalent radii, which at a saddle can be a mere contact. Energies count from the surface before the step, with any arriving gas far away. An imaginary wavenumber is from DFT's curvature along a direction that the optimiser's model gave, so its size is a lower limit. Stiff vibrations are the harmonic ones above 1300 cm⁻¹, of the atoms around the reacting bonds alone. Bader's charges are left out where their basins were doubtful, and on a slab with covalent bonds between like atoms, where their signs can mislead. Löwdin's are on another scale, and are too positive by the electrons that their orbitals miss, as their mean shows. Atoms' moments are Hirshfeld's. A slab's gap and edges are those of the whole thin slab at its k-points, surface states and underside included, so they aren't the material's own. Those points omit Γ, so they can overstate even the slab's gap, and serve only to compare states. Where a molecule has no bound empty level, its LUMO is a state of its box. The dipole is the whole cell's, and is positive where its positive end is on top.", "in_order": [{"state": "the surface before the step", "is": "a minimum", "energy_eV": 0.0, "lengths_Å": {"H145–H146": 3.46, "Si11–H145": 1.49, "Si12–H146": 1.49, "Si12–H145": 3.25}, "stiff_vibrations_per_cm": [2161, 2168], "bonded_neighbours_Å": {"Si11": "H145 1.49, Si27 2.35, Si12 2.40, Ga23 2.38", "Si12": "H146 1.49, Si28 2.35, Si24 2.36, Si11 2.40", "H145": "Si11 1.49", "H146": "Si12 1.49"}, "loewdin_charges_e": {"Si11": 0.15, "Si12": 0.16, "H145": -0.04, "H146": -0.04, "mean of all atoms": 0.04}, "moments_muB": {"cell": 1.0, "Si8": 0.52}, "gap_eV": {"r²SCAN+rVV10": 0.65, "HSE06-D3(BJ)": 0.99}, "band_edges_from_the_vacuum_eV": {"r²SCAN+rVV10": {"highest_filled": -5.26, "lowest_empty": -4.61}, "HSE06-D3(BJ)": {"highest_filled": -5.42, "lowest_empty": -4.43}}, "dipole_e_Å": -0.18}, {"state": "the path's start", "is": "a minimum", "energy_eV": 0.0, "lengths_Å": {"H145–H146": 3.45, "Si11–H145": 1.49, "Si12–H146": 1.49, "Si12–H145": 3.24}}, {"state": "the saddle", "is": "a saddle", "energy_eV": 2.53, "lengths_Å": {"H145–H146": 0.98, "Si11–H145": 2.06, "Si12–H146": 1.67, "Si12–H145": 1.73}, "angles_deg": {"Si11–H145–H146": 149, "Si12–H146–H145": 77}, "imaginary_wavenumber_per_cm": 898, "stiff_vibrations_per_cm": [1434, 1833], "bonded_neighbours_Å": {"Si11": "Si27 2.38, Si12 2.42, Ga23 2.38", "Si12": "H146 1.67, H145 1.73, Si28 2.34, Si24 2.35, Si11 2.42", "H145": "H146 0.98, Si12 1.73", "H146": "H145 0.98, Si12 1.67"}, "loewdin_charges_e": {"Si11": -0.15, "Si12": 0.26, "H145": 0.15, "H146": 0.05, "mean of all atoms": 0.04}, "moments_muB": {"cell": 1.0, "Si8": 0.52}, "gap_eV": {"r²SCAN+rVV10": 0.63, "HSE06-D3(BJ)": 0.98}, "dipole_e_Å": -0.16}, {"state": "the path's end", "is": "a minimum", "energy_eV": 2.0, "lengths_Å": {"H145–H146": 0.75, "Si11–H145": 4.08, "Si12–H146": 3.19, "Si12–H145": 3.02}, "stiff_vibrations_per_cm": [4359], "bonded_neighbours_Å": {"Si11": "Si12 2.32, Si27 2.38, Ga23 2.38", "Si12": "Si11 2.32, Si28 2.32, Si24 2.34", "H145": "H146 0.75", "H146": "H145 0.75"}, "loewdin_charges_e": {"Si11": -0.08, "Si12": 0.24, "H145": 0.04, "H146": 0.04, "mean of all atoms": 0.04}, "moments_muB": {"cell": 1.0, "Si8": 0.5}, "gap_eV": {"r²SCAN+rVV10": 0.6, "HSE06-D3(BJ)": 0.95}, "dipole_e_Å": -0.24}, {"state": "the surface after the step", "is": "a minimum", "bonded_neighbours_Å": {"Si11": "Si12 2.31, Si27 2.38, Ga23 2.38", "Si12": "Si11 2.31, Si28 2.32, Si24 2.34"}, "loewdin_charges_e": {"Si11": -0.07, "Si12": 0.23, "mean of all atoms": 0.04}, "moments_muB": {"cell": 1.0, "Si8": 0.5}, "gap_eV": {"r²SCAN+rVV10": 0.6, "HSE06-D3(BJ)": 0.94}, "band_edges_from_the_vacuum_eV": {"r²SCAN+rVV10": {"highest_filled": -5.27, "lowest_empty": -4.67}, "HSE06-D3(BJ)": {"highest_filled": -5.41, "lowest_empty": -4.48}}, "dipole_e_Å": -0.25}, {"state": "the leaving gas", "is": "a molecule of H₂", "lengths_Å": {"H145–H146": 0.74}, "stiff_vibrations_per_cm": [4430], "bonded_neighbours_Å": {"H145": "H146 0.74", "H146": "H145 0.74"}, "loewdin_charges_e": {"H145": 0.04, "H146": 0.04, "mean of all atoms": 0.04}, "homo_lumo_gap_eV": {"r²SCAN+rVV10": 10.91, "HSE06-D3(BJ)": 11.49}}]}, "structures": {"about": "Positions in Å of the reacting groups and the atoms that hold them, with the vacuum along +z. The slab is periodic in its plane, so two bonded atoms may be printed a cell apart. The minima and saddles are r²SCAN+rVV10's.", "the path's start": "Si11 8.50 7.87 15.11; Si12 10.90 7.76 15.01; Ga23 7.59 5.99 13.96; Si24 11.48 5.81 13.80; Si27 7.82 9.67 13.76; Si28 11.43 9.69 13.78; H145 8.03 8.01 16.51; H146 11.47 7.75 16.39", "the saddle": "Si11 8.38 7.95 15.33; Si12 10.71 7.74 14.69; Ga23 7.58 6.11 14.04; Si24 11.52 5.73 13.78; Si27 7.82 9.66 13.78; Si28 11.41 9.77 13.75; H145 10.19 7.88 16.33; H146 11.16 7.81 16.29", "the path's end": "Si11 8.35 7.96 15.36; Si12 10.52 7.74 14.57; Ga23 7.55 6.13 14.05; Si24 11.53 5.77 13.82; Si27 7.82 9.66 13.79; Si28 11.43 9.73 13.78; H145 11.98 7.89 17.21; H146 12.67 7.93 16.92"}, "run_times": ["relaxations with the learned potential PET-MAD and D3(BJ) (146 atoms): 110 s on 8 vCPUs (AMD EPYC).", "r²SCAN+rVV10 relaxation in our DFT code, with the learned potential PET-MAD choosing the steps, 7 runs (144 to 146 atoms): 203 to 526 s each on 16 vCPUs (AMD EPYC, Intel Xeon).", "r²SCAN+rVV10 single point in our DFT code, with a search for lower electronic states, 10 runs (144 to 146 atoms): 122 to 332 s each on 16 vCPUs (AMD EPYC).", "search for the step's paths with the learned potential PET-MAD and D3(BJ) (146 atoms): 986 s on 16 vCPUs (AMD EPYC).", "r²SCAN+rVV10 search for saddles and their ends in our DFT code, with the learned potential PET-MAD choosing the steps (146 atoms): 1,591 s on 16 vCPUs (AMD EPYC).", "r²SCAN+rVV10 relaxation of a molecule in our DFT code, with the learned potential PET-MAD choosing the steps (2 atoms): 15 s on 8 vCPUs (Intel Xeon).", "r²SCAN+rVV10 single point of a molecule in our DFT code, with a search for lower electronic states (2 atoms): 20 s on 8 vCPUs (Intel Xeon).", "rev-vdW-DF2 single point of a molecule in our DFT code, with a search for lower electronic states (2 atoms): 11 s on 8 vCPUs (AMD EPYC).", "RPBE single point of a molecule in our DFT code, with a search for lower electronic states (2 atoms): 6 s on 8 vCPUs (AMD EPYC).", "HSE06-D3(BJ) single point of a molecule in our DFT code, with a search for lower electronic states (2 atoms): 9 s on 8 vCPUs (AMD EPYC).", "rev-vdW-DF2 single point in our DFT code, with a search for lower electronic states (146 atoms): 110 s on 16 vCPUs (AMD EPYC).", "RPBE single point in our DFT code, with a search for lower electronic states (146 atoms): 86 s on 16 vCPUs (AMD EPYC).", "HSE06-D3(BJ) single point in our DFT code, with a search for lower electronic states (146 atoms): 21 s on one H200.", "rev-vdW-DF2 single points on 3 structures in our DFT code, with a search for lower electronic states (146 atoms): 393 s on 16 vCPUs (AMD EPYC).", "RPBE single points on 3 structures in our DFT code, with a search for lower electronic states (146 atoms): 293 s on 16 vCPUs (AMD EPYC).", "HSE06-D3(BJ) single points on 3 structures in our DFT code, with a search for lower electronic states (146 atoms): 67 s on one H200.", "r²SCAN+rVV10 force constants by finite differences in our DFT code, 4 runs (144 to 146 atoms): 1,030 to 1,471 s each on 16 vCPUs (AMD EPYC, Intel Xeon).", "r²SCAN+rVV10 force constants by finite differences in our DFT code (2 atoms): 20 s on 8 vCPUs (AMD EPYC)."]}